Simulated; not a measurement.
{"formula": "Ba2AuIn3Sn4", "space_group": "P-4m2", "property": "orbital make-up of the electronic states", "method": {"name": "r²SCAN, with Löwdin's projections of the states", "program": "our DFT code", "known_error": "In our tests on 61 crystals, our DFT code and VASP agreed within 0.05 eV on a centre and 1 point on a share nine times in ten, but another choice of orbitals often changes a share by 10 to 60% of itself, and typically moves a centre by 0.1 eV, or by 0.3 for an early metal's d and 0.7 for a metal's p."}, "notes": ["Our DFT code projects the states on free atoms' orbitals, made orthogonal by Löwdin's method, and our own script averages over energy, so counts and shares are approximate.", "A shell's centre is the mean energy of the middle 80% of its filled states, over all its element's atoms, and its marks are the means around their 10% and 90% points. Its count includes its share of the bonds, so a formally empty shell has one too.", "Energies are from the Fermi level, and states are counted down to −12 eV, or −17 for Ba 5p, In 5s, In 5p, Sn 5s and Sn 5p. A shell may have gaps between its marks, so its centre is a mean and needn't be a level. Weight in a distant band can pull a mark far out, and the centre too.", "Densities of states are of both spins, and are converged to about 5%, except beside narrow peaks and in dips. Those at the Fermi level are averaged over about 0.1 eV, so beside a steep edge they take in its tail.", "The rest of the states lies in shells that aren't named, such as most elements' outer s, or in no orbital, as between the atoms. Most metals' empty p shells aren't projected on, so their neighbours' counts and shares take in part of that weight.", "The empty d shell of Ba is projected on for the shares, and not for the counts.", "The d shell of Ba is wide enough to take in part of the neighbours' states, so its weight at the Fermi level can be too high.", "These states are calculated without spin–orbit coupling, which would split Au 5d, Ba 5p, In 5p and Sn 5p.", "The remaining notes are on the crystal's structure and ground state.", "r²SCAN puts grey tin, the reference for Sn, about 0.1 eV per atom too far below white tin, the metal (against the real difference in Mehl et al., arXiv:2010.07168). So a metal's formation energy can be about 0.1 eV too high for each Sn atom, as our fit to measured intermetallics also finds, with a wide scatter. That changes its energy above the hull only where elemental Sn is a competing phase."], "structure": {"cell": {"a": 5.172, "c": 11.279}, "sites": [["Ba", "2g", 0, 0.5, 0.2356], ["Au", "1a", 0, 0, 0], ["In", "1b", 0.5, 0.5, 0], ["In", "2g", 0, 0.5, 0.6299], ["Sn", "1c", 0.5, 0.5, 0.5], ["Sn", "1d", 0, 0, 0.5], ["Sn", "2g", 0, 0.5, 0.8812]], "relaxed_in": "r²SCAN", "starting_structure": "a calculated one from the Alexandria database"}, "values": {"filled_shells": {"Ba 5p": {"electrons_per_atom": 6.0, "centre_eV": -14.47, "lower_mark_eV": -14.5, "upper_mark_eV": -14.4}, "Au 5d": {"electrons_per_atom": 9.7, "centre_eV": -4.42, "lower_mark_eV": -5.1, "upper_mark_eV": -3.3}, "In 5s": {"electrons_per_atom": 1.2, "centre_eV": -6.07, "lower_mark_eV": -9.4, "upper_mark_eV": -2.2}, "In 5p": {"electrons_per_atom": 2.2, "centre_eV": -3.66, "lower_mark_eV": -8.6, "upper_mark_eV": -0.9}, "Sn 5s": {"electrons_per_atom": 1.5, "centre_eV": -7.39, "lower_mark_eV": -9.6, "upper_mark_eV": -2.4}, "Sn 5p": {"electrons_per_atom": 2.9, "centre_eV": -2.86, "lower_mark_eV": -6.7, "upper_mark_eV": -0.6}}, "states_at_the_fermi_level_per_eV_per_atom": 0.32, "mean_states_per_eV_per_atom_in_ranges_from_the_fermi_level": {"−1.5 to 0 eV": 0.41, "−0.3 to 0 eV": 0.34, "0 to 0.3 eV": 0.3, "0 to 1.5 eV": 0.46}, "shares_at_the_fermi_level_percent": {"Sn 5p": 43, "In 5p": 18, "Ba 5d": 14, "In 5s": 7, "Sn 5s": 7, "Au 5d": 2, "the rest": 8}, "states_at_the_fermi_level_per_eV_per_atom_of_its_element": {"Ba 5d": 0.23, "Au 5d": 0.068, "In 5s": 0.079, "In 5p": 0.19, "Sn 5s": 0.059, "Sn 5p": 0.34}}, "ground_state": {"method": "r²SCAN", "program": "our DFT code", "energy_above_hull_meV_per_atom": 64, "magnetic_order": "none"}, "notes_on_the_results": {"notes": ["Within 1.5 eV of the Fermi level the density of states, per eV and atom and averaged over about 0.1 eV, is highest (0.72) at +1.00 eV. Within 1.5 eV of the Fermi level it is lowest (0.28) at +0.25 eV."]}, "run_times": {"this_property": ["Our DFT code, r²SCAN single point with density of states, 2 runs (10 atoms, 196 k-points, 1,014-point k-mesh for the density of states): 62 to 79 s each on 16 vCPUs (Intel Xeon).", "Of these, the runs added for the analysis of the shells (methods run: r²SCAN) used 21 vCPU-minutes.", "Of these, the runs added for the analysis of the Fermi level (methods run: r²SCAN) used 17 vCPU-minutes.", "A calculation may also rest on runs that weren't added for it."]}}